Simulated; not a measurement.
{"formula": "MgCdSeS", "space_group": "R3m", "property": "band gap", "method": {"name": "HSE06, without phonons or spin–orbit coupling, but for the values that name the coupling", "program": "dft", "known_error": "In our tests on 150 semiconductors to which it gave 1 to 4 eV, HSE06 missed the measured gap by 0.3 eV on average, and was up to about 1 eV too narrow in ionic ones."}, "notes": ["The change that spin–orbit coupling makes to the gap is from HSE06 made self-consistent with it.", "In our tests on 16 gaps under 4 eV, HSE06 with the coupling was 0.2 eV narrower than measured on average, and it can be 1 eV narrower in an ionic crystal."], "structure": {"cell": {"a": 4.15, "c": 20.441}, "sites": [["Mg", "3a", 0, 0, 0], ["Cd", "3a", 0, 0, 0.4907], ["Se", "3a", 0, 0, 0.8745], ["S", "3a", 0, 0, 0.3667]], "relaxed_in": "r²SCAN+rVV10", "starting_structure": "a calculated one from the Alexandria database"}, "values": {"band_gap_eV": 2.34, "gap_type": "direct", "valence_top_at": "Γ", "conduction_bottom_at": "Γ", "least_direct_gap_eV": 2.34, "band_gap_with_spin_orbit_eV": 2.2, "least_direct_gap_with_spin_orbit_eV": 2.2}, "ground_state": {"method": "r²SCAN+rVV10", "program": "dft", "energy_above_hull_meV_per_atom": 68, "band_gap_eV": 1.86, "magnetic_order": "none"}, "run_times": {"this_property": ["HSE06 single point with band energies (4 atoms, 108 k-points, bands at 1 k-point): 14 s on 16 vCPUs (AMD EPYC).", "r²SCAN+SOC single point with band energies (4 atoms, 64 k-points, with a search for the band edges over many further k-points): 7 s on 16 vCPUs (AMD EPYC).", "HSE06+SOC single point (4 atoms, 108 k-points): 36 s on 16 vCPUs (AMD EPYC).", "r²SCAN single point, 2 runs (4 atoms): 5 s (108 k-points) and 8 s (392 k-points) on 4 vCPUs (AMD EPYC).", "r²SCAN single point with band energies, 2 runs (4 atoms, 108 k-points): 4 s (bands at 68 k-points) and 4 s (bands at 3 k-points) on 4 vCPUs (AMD EPYC).", "Together these used 17 vCPU-minutes."]}}